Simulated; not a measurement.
{"formula": "NaSrIrCl6", "space_group": "P-31c", "property": "orbital make-up of the electronic states", "method": {"name": "r²SCAN+rVV10, with Löwdin's projections of the states", "program": "our DFT code", "known_error": "In our tests on 61 crystals, our DFT code and VASP agreed within 0.05 eV on a centre and 1 point on a share nine times in ten, but another choice of orbitals often changes a share by 10 to 60% of itself, and typically moves a centre by 0.1 eV, or by 0.3 for an early metal's d and 0.7 for a metal's p."}, "notes": ["Our DFT code projects the states on free atoms' orbitals, made orthogonal by Löwdin's method, and our own script averages over energy, so counts and shares are approximate.", "A shell's centre is the mean energy of the middle 80% of its filled states, over all its element's atoms, and its marks are the means around their 10% and 90% points. Its count includes its share of the bonds, so a formally empty shell has one too.", "Energies are from the valence-band top, and states are counted down to −12 eV, or −17 for Cl 3p. A shell may have gaps between its marks, so its centre is a mean and needn't be a level. Weight in a distant band can pull a mark far out, and the centre too.", "The shares of the highest filled and the lowest empty state are means over any states that are degenerate with them. Those within 0.3 eV can differ, since a flatter band nearby can outweigh that state.", "The rest of the states lies in shells that aren't named, such as most elements' outer s, or in no orbital, as between the atoms. Most metals' empty p shells aren't projected on, so their neighbours' counts and shares take in part of that weight.", "The empty d shell of Sr is projected on for the shares, and not for the counts.", "The d shell of Sr is wide enough to take in part of the neighbours' states, so its weight in the filled states can be too high.", "These states are calculated without spin–orbit coupling, which would split Ir 5d.", "The remaining notes are on the crystal's structure and ground state.", "In our tests on compounds of Rh, Ir, Pd, Pt or Au with oxygen or a halogen, the gap in r²SCAN+rVV10 was typically 30 to 50% narrower than HSE06's, which may itself be too wide.", "With spin–orbit coupling a gap in r²SCAN+rVV10 is usually too narrow, so it needn't be nearer the real one than the gap without."], "values": {"filled_shells": {"Ir 5d": {"electrons_per_atom": 7.4, "centre_eV": -2.14, "lower_mark_eV": -4.9, "upper_mark_eV": -0.1}, "Cl 3p": {"electrons_per_atom": 5.5, "centre_eV": -3.01, "lower_mark_eV": -4.9, "upper_mark_eV": -1.4}}, "shares_within_0.3_eV_of_the_valence_band_top_percent": {"Ir 5d": 63, "Cl 3p": 34, "Sr 4d": 1, "the rest": 2}, "shares_within_0.3_eV_of_the_conduction_band_bottom_percent": {"Ir 5d": 53, "Cl 3p": 37, "Sr 4d": 1, "the rest": 9}, "shares_of_the_highest_filled_state_percent": {"Ir 5d": 60, "Cl 3p": 38, "Sr 4d": 1, "the rest": 1}, "shares_of_the_lowest_empty_state_percent": {"Ir 5d": 53, "Cl 3p": 31, "Sr 4d": 2, "the rest": 15}}, "structure": {"cell": {"a": 6.791, "c": 11.389}, "sites": [["Na", "2b", 0, 0, 0], ["Sr", "2c", "1/3", "2/3", 0.25], ["Ir", "2d", "2/3", "1/3", 0.25], ["Cl", "12i", 0.0571, 0.382, 0.6269]], "relaxed_in": "r²SCAN+rVV10", "starting_structure": "a calculated one from the Alexandria database"}, "ground_state": {"method": "r²SCAN+rVV10", "program": "our DFT code", "energy_above_hull_meV_per_atom": 72, "magnetic_order": "none"}, "run_times": {"this_property": ["Our DFT code, r²SCAN+rVV10 single point with density of states, 2 runs (18 atoms, 75 k-points, 500-point k-mesh for the density of states): 35 to 41 s each on 16 vCPUs (Intel Xeon).", "Of these, the runs added for the analysis of the shells (methods run: r²SCAN+rVV10) used 11 vCPU-minutes.", "Of these, the runs added for the analysis of the band edges (methods run: r²SCAN+rVV10) used 9.3 vCPU-minutes.", "A calculation may also rest on runs that weren't added for it."]}}